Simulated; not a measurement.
{"formula": "Sr3CaIr8", "space_group": "R3m", "property": "electric field gradients and quadrupole couplings", "method": {"name": "r²SCAN", "program": "dft", "known_error": "These runs use the DFT code's usual PAW data, as the ground state did."}, "notes": ["The gradients are for atoms at rest. Vzz is the tensor's principal value of largest size. A coupling is the size of eQVzz/h, for the isotope's tabulated quadrupole moment Q (Stone, IAEA, INDC(NDS)-0833, 2021). A site's number counts its element's sites in the structure's order.", "Spin–orbit coupling is left out, which can move the gradients at and beside Ir. In our tests it moved some heavy elements' by next to nothing, and Bi's in Bi₂Se₃ by over half.", "The gradients are those of the magnetic state, whose order, uneven filling of the orbitals or slight distortion can give a site a gradient or an asymmetry that the structure's symmetry forbids. Where it makes a site's atoms differ, the largest is given. An NQR line leaves out the hyperfine field of that order, which would split it."], "caution": "Some of these results are doubtful; see the notes after them.", "values": {"sites": {"Sr1": {"Vzz_1e21_V_per_m2": 0.81, "asymmetry": 0.04, "isotope": "87Sr", "quadrupole_coupling_size_MHz": 5.94, "highest_NQR_line_MHz": 0.99}, "Sr2": {"Vzz_1e21_V_per_m2": -0.11, "asymmetry": 0.17, "isotope": "87Sr", "quadrupole_coupling_size_MHz": 0.796, "highest_NQR_line_MHz": 0.132}, "Sr3": {"Vzz_1e21_V_per_m2": -0.72, "asymmetry": 0.02, "isotope": "87Sr", "quadrupole_coupling_size_MHz": 5.28, "highest_NQR_line_MHz": 0.879}, "Ca": {"Vzz_1e21_V_per_m2": -0.01}, "Ir1": {"Vzz_1e21_V_per_m2": -19.3, "asymmetry": 0.0, "Vzz_axis": "along c", "isotope": "191Ir", "quadrupole_coupling_size_MHz": 380, "highest_NQR_line_MHz": 190}, "Ir2": {"Vzz_1e21_V_per_m2": -16.0, "asymmetry": 0.0, "Vzz_axis": "along c", "isotope": "191Ir", "quadrupole_coupling_size_MHz": 316, "highest_NQR_line_MHz": 158}, "Ir3": {"Vzz_1e21_V_per_m2": -17.3, "asymmetry": 0.04, "Vzz_axis": "at 34° to its shortest bond (to Ir)", "isotope": "191Ir", "quadrupole_coupling_size_MHz": 342, "highest_NQR_line_MHz": 171}, "Ir4": {"Vzz_1e21_V_per_m2": -18.4, "asymmetry": 0.01, "Vzz_axis": "at 35° to its shortest bond (to Ir)", "isotope": "191Ir", "quadrupole_coupling_size_MHz": 364, "highest_NQR_line_MHz": 182}}}, "structure": {"cell": {"a": 5.417, "c": 26.524}, "sites": [["Sr", "3a", 0, 0, 0], ["Sr", "3a", 0, 0, 0.1253], ["Sr", "3a", 0, 0, 0.5001], ["Ca", "3a", 0, 0, 0.6247], ["Ir", "3a", 0, 0, 0.3123], ["Ir", "3a", 0, 0, 0.8125], ["Ir", "9b", 0.1655, 0.8345, 0.8972], ["Ir", "9b", 0.1681, 0.8319, 0.3945]], "relaxed_in": "r²SCAN", "starting_structure": "a calculated one from the Alexandria database"}, "ground_state": {"method": "r²SCAN", "program": "dft", "energy_above_hull_meV_per_atom": 50, "magnetic_order": "ferromagnetic", "kind_of_order_is_decided_in_this_method": false}, "notes_on_the_results": {"notes": ["At Ir3, a coarser mesh of k-points changes the gradient by 6%.", "At Ir4, a coarser mesh of k-points changes the gradient by 5%.", "By Löwdin's projections in the DFT code, Ir1's d orbitals hold 7.96 electrons, and dxy + dx²−y² − (dxz + dyz)/2 − dz² is +0.33, with z along the axis of Vzz; Ir3's d orbitals hold 7.97 electrons, and dxy + dx²−y² − (dxz + dyz)/2 − dz² is +0.36, with z along the axis of Vzz; Ir4's d orbitals hold 7.97 electrons, and dxy + dx²−y² − (dxz + dyz)/2 − dz² is +0.35, with z along the axis of Vzz. These counts move charge from anions to cations, so they compare only between sites with like neighbours, and to about 0.03 electron. A positive imbalance makes Vzz more positive, but uneven p orbitals, which aren't counted, often outweigh it.", "The gradient at Ir1, Ir2, Ir3 and Ir4 is less sure than the known error says.", "At Sr1, Sr2, Sr3 and Ca, a coarser mesh of k-points may change the gradient by up to a quarter, or by 0.04 × 10²¹ V/m² where it is small.", "At Ca the asymmetry comes out as 0.74, and 43Ca's coupling and highest NQR line as 0.0078 and 0.0016 MHz. Only Vzz is given as a value, and it shows only that the gradient is near zero, since in a metal so small a one may be mostly the k-mesh's noise.", "The remaining notes are on the crystal's structure and ground state.", "The crystal's relaxation began in space group Cm with 12 atoms in the primitive cell, and ended within 0.03 Å of the higher symmetry of space group R3m.", "The magnetic order is undecided, since the lowest states are too close to rank with confidence. DFT often gives a metal weak moments that the real one lacks, so this one's may not be real.", "Spin–orbit coupling takes the ground state's density of states at the Fermi level from 0.64 to 0.95 per eV per atom. So large a change may come from a sharp peak, and is then unreliable.", "Spin–orbit coupling takes the ground state's largest spin moment from 0.25 to 0.08 μB."]}, "run_times": {"this_property": ["r²SCAN single point with electric field gradients (12 atoms, 864 k-points, spin-polarised): 4.0 min on 16 vCPUs (Intel Xeon).", "r²SCAN single point with electric field gradients on a coarser k-mesh as a check (12 atoms, 405 k-points, spin-polarised): 2.4 min on 16 vCPUs (Intel Xeon).", "r²SCAN single point (12 atoms, 405 k-points, spin-polarised): 96 s on 16 vCPUs (AMD EPYC).", "Together these used 2.1 vCPU-hours."]}}